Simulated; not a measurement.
{"formula": "Cs3SrSn2Cl9", "space_group": "P-3m1", "property": "band gap", "method": {"name": "HSE06, without phonons or spin–orbit coupling, but for the values that name the coupling", "program": "dft", "known_error": "In our tests on 31 oxides and halides of Zn, Cd, Ga, In, Ge, Sn or Sb, HSE06's gap was nearly always narrower than the measured one, by 0.55 eV on average."}, "notes": ["The change that spin–orbit coupling makes to the gap is from HSE06 made self-consistent with it."], "structure": {"cell": {"a": 7.874, "c": 9.65}, "sites": [["Cs", "1a", 0, 0, 0], ["Cs", "2d", "1/3", "2/3", 0.3288], ["Sr", "1b", 0, 0, 0.5], ["Sn", "2d", "1/3", "2/3", 0.836], ["Cl", "3e", 0.5, 0, 0], ["Cl", "6i", 0.168, 0.832, 0.6687]], "relaxed_in": "r²SCAN+rVV10", "starting_structure": "a calculated one from the Alexandria database"}, "values": {"band_gap_eV": 3.06, "gap_type": "direct", "valence_top_at": "Γ", "conduction_bottom_at": "Γ", "least_direct_gap_eV": 3.06, "band_gap_with_spin_orbit_eV": 2.87, "least_direct_gap_with_spin_orbit_eV": 2.87}, "ground_state": {"method": "r²SCAN+rVV10", "program": "dft", "energy_above_hull_meV_per_atom": 43, "band_gap_eV": 2.61, "band_gap_with_spin_orbit_eV": 2.41, "magnetic_order": "none"}, "run_times": {"this_property": ["HSE06 single point with band energies (15 atoms, 18 k-points, bands at 1 k-point): 13 s on 16 vCPUs (Intel Xeon).", "HSE06 single point (15 atoms, 9 k-points): 13 s on 16 vCPUs (Intel Xeon).", "HSE06+SOC single point (15 atoms, 9 k-points): 56 s on 16 vCPUs (Intel Xeon).", "Together these used 22 vCPU-minutes."]}}